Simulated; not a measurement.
{"material": "amorphous Zn₅₁Sn₂₈Ga₂₁ oxide", "nominal_atomic_percent": {"Ga": 8.81, "O": 58.07, "Sn": 11.74, "Zn": 21.38}, "how_its_cells_were_made": "The learned potential PET-MAD-S 1.6 cooled 6 melts of about 99 atoms (starting temperature 3200 to 3900 K) at 71 to 85 K/ps, with its pressure corrected to DFT's, to 45% of their starting temperature, and then to 300 K in a few ps. VASP, in r²SCAN+rVV10 without spin, then relaxed each glass's atoms and volume at 0 K. Springs kept the hot anions from pairing. So fast a quench leaves more disorder than a real glass has, and the composition may really crystallise or unmix.", "cell": "Number 6 of 6. One cell's values scatter about the glass's.", "atoms_in_the_cell": {"Ga": 8, "O": 57, "Sn": 12, "Zn": 21}, "structure": {"method": "A learned potential's quench, last relaxed in r²SCAN+rVV10 by our DFT code.", "cubic_cell_side_angstrom": 10.68, "positions_angstrom": {"Ga": [[4.75, 6.82, 8.11], [6.94, 8.91, 2.11], [0.69, 9.43, 5.64], [5.7, 10.59, 4.13], [4.98, 3.69, 4.15], [8.57, 8.74, 4.63], [2.39, 5.64, 3.35], [7.81, 3.09, 3.94]], "O": [[8.03, 1.83, 1.01], [9.81, 7.3, 4.09], [0.95, 3.74, 8.5], [8.69, 6.76, 9.48], [3.85, 6.91, 3.85], [3.32, 10.26, 2.39], [2.51, 5.06, 0.47], [6.34, 2.51, 8.41], [1.82, 2.66, 6.13], [6.27, 5.02, 4.51], [9.8, 1.6, 7.06], [7.4, 7.58, 5.41], [4.89, 7.58, 6.29], [8.7, 9.38, 2.8], [0.97, 4.63, 2.64], [3.22, 5.77, 7.58], [6.05, 5.4, 7.83], [1.74, 1.81, 3.64], [3.64, 4.24, 3.12], [1.31, 7.86, 6.31], [7.11, 6.96, 2.11], [1.72, 10.65, 6.51], [7.26, 10.29, 5.18], [10.2, 4.24, 5.04], [8.75, 4.15, 2.79], [2.46, 1.92, 0.72], [8.38, 0.24, 9.38], [10.61, 8.93, 8.71], [3.88, 3.59, 9.05], [3.16, 1.19, 8.2], [5.46, 10.44, 7.75], [7.22, 8.56, 8.15], [5.65, 8.74, 3.52], [6.44, 0.07, 2.43], [5.33, 0.55, 10.51], [0.94, 6.32, 9.37], [0.33, 9.89, 1.13], [4.62, 3.32, 5.92], [3.47, 8.27, 8.51], [10.24, 4.27, 0.08], [5.1, 3.19, 0.6], [7.27, 4.73, 0.02], [2.0, 5.55, 5.16], [9.17, 1.7, 3.95], [9.78, 6.26, 7.15], [1.78, 7.27, 2.42], [6.86, 8.79, 0.24], [0.72, 9.72, 3.81], [9.87, 6.92, 1.35], [6.13, 2.51, 3.27], [5.26, 6.39, 9.95], [9.54, 9.3, 6.13], [7.6, 2.86, 5.74], [10.65, 1.86, 1.79], [4.51, 0.56, 5.28], [8.7, 3.85, 8.27], [0.52, 1.16, 9.49]], "Sn": [[9.96, 5.19, 8.95], [0.02, 8.34, 2.47], [2.42, 4.92, 9.21], [9.1, 8.02, 7.83], [1.13, 1.66, 7.68], [0.13, 3.08, 3.53], [1.64, 0.55, 2.07], [5.77, 4.17, 9.46], [5.76, 6.94, 4.48], [6.11, 1.67, 1.33], [6.58, 10.13, 9.39], [7.11, 6.74, 0.04]], "Zn": [[3.44, 10.01, 7.81], [3.31, 8.48, 2.82], [3.3, 3.57, 1.39], [3.76, 1.7, 9.94], [0.63, 2.63, 0.04], [2.73, 1.21, 5.16], [9.07, 0.66, 2.24], [9.39, 3.49, 6.51], [1.55, 7.9, 8.36], [6.45, 4.14, 6.53], [10.21, 10.29, 9.99], [8.33, 1.99, 8.61], [0.72, 5.76, 0.98], [2.88, 4.21, 6.29], [8.83, 6.07, 2.81], [0.12, 6.12, 5.46], [8.63, 0.87, 5.73], [8.62, 3.65, 0.89], [3.0, 7.12, 5.86], [4.94, 1.68, 7.13], [6.27, 9.1, 6.51]]}}, "density": {"method": "The volume that VASP's r²SCAN+rVV10 gave after the learned potential's quench.", "known_error": "It was 4% from the measured density (root mean square) in 45 oxide glasses and dense films.", "g_per_cm3": 5.82}, "thermal_conductivity": {"method": "Calculated by the harmonic theory of Allen and Feldman, in r²SCAN+rVV10 without spin, by our plane-wave PAW DFT code. That relaxed the cell's atoms again at its volume, to 0.003 eV/Å, and found its force constants by perturbation theory, at 500 eV and Γ. They were interpolated to 4×4×4 wavevectors, with the long-ranged forces of the Born charges. A mode's diffusivity sums its couplings to the others by the heat flux, and we gave that sum's delta function a Gaussian's standard deviation of 1 meV, which is four spacings of the lower half of the modes. The modes have Bose–Einstein statistics, and the structure is frozen at every temperature. Anharmonicity, the long free paths of sound waves, any electrons' heat and a film's interfaces are left out.", "known_error": "It usually reads low, and it failed its check on films. For about 55 bulk oxide glasses at room temperature, it gave a median 0.8 of the measured value, and 0.65 to 1.1 for eight in ten. About a quarter of those were measured as diffusivities, which we multiplied by our own heat capacities. For 19 oxide and nitride films the median was 0.8 too, but that range was 0.5 to 1.6, and it predicted the changes between one laboratory's films no better than assuming none. In–Zn and In–Ga–Zn oxides read 0.45 to 0.75, and no oxide of Hf or Zr could be checked. Other temperatures are nearly unchecked, and the cold values can be much lower still, as Si₃N₄'s was at 100 K.", "at_300_k_w_per_m_k": 0.788, "along_x_y_and_z_at_300_k_w_per_m_k": [0.743, 0.858, 0.763], "by_temperature_w_per_m_k": {"100 K": 0.459, "150 K": 0.594, "200 K": 0.683, "250 K": 0.745, "300 K": 0.788, "400 K": 0.841, "500 K": 0.87, "600 K": 0.887}}, "dielectric_response": {"method": "Perturbation theory in r²SCAN+rVV10 by our DFT code, on a shifted 2×2×2 mesh, with the ions' part from the harmonic modes at Γ. One soft mode can dominate that part in a cell.", "known_error": "These weren't themselves checked against measurements. In 356 oxide cells both constants were a median 2% above those of a method in VASP, whose static constant erred by about 25% against measured oxides. That one was 1.6 to 1.8 times too high for five of nine films with much La or Zr, and only 0.4 to 0.6 of the four highest measured constants, those of Nb₂O₅, SrTa₂O₆, LaLuO₃ and a bismuth borate.", "electronic_dielectric_constant": 4.06, "static_dielectric_constant": 14.0, "mean_born_charges_e": {"Ga": 2.94, "O": -2.02, "Sn": 3.9, "Zn": 2.14}}, "run_times": ["r²SCAN+rVV10 relaxation, perturbation theory with a field and Allen–Feldman sums in our DFT code (98 atoms): 584 s on 16 vCPUs (AMD EPYC)."]}